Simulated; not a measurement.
{"formula": "Ca3Au2Al9", "space_group": "Immm", "property": "electric field gradients and quadrupole couplings", "method": {"name": "r²SCAN", "program": "dft", "known_error": "These runs use's own PAW data, which differ from the ground state's."}, "notes": ["The gradients are for atoms at rest. Vzz is the tensor's principal value of largest size. A coupling is the size of eQVzz/h, for the isotope's tabulated quadrupole moment Q (Stone, IAEA, INDC(NDS)-0833, 2021). A site's number counts its element's sites in the structure's order.", "Spin–orbit coupling is left out, which can move the gradients at and beside Au. In our tests it moved some heavy elements' by next to nothing, and Bi's in Bi₂Se₃ by over half."], "structure": {"cell": {"a": 4.347, "b": 10.173, "c": 12.567}, "sites": [["Ca", "2a", 0, 0, 0], ["Ca", "4i", 0, 0, 0.3086], ["Au", "4h", 0, 0.2111, 0.5], ["Al", "2d", 0.5, 0, 0.5], ["Al", "8l", 0, 0.2821, 0.1312], ["Al", "8l", 0, 0.3688, 0.3372]], "relaxed_in": "r²SCAN", "starting_structure": "a calculated one from the Alexandria database"}, "values": {"sites": {"Ca1": {"Vzz_1e21_V_per_m2": -1.36, "asymmetry": 0.25, "isotope": "43Ca", "quadrupole_coupling_size_MHz": 1.34, "highest_NQR_line_MHz": 0.286}, "Ca2": {"Vzz_1e21_V_per_m2": 0.83, "asymmetry": 0.7, "isotope": "43Ca", "quadrupole_coupling_size_MHz": 0.817, "highest_NQR_line_MHz": 0.166}, "Au": {"Vzz_1e21_V_per_m2": -8.01, "asymmetry": 0.69, "Vzz_axis": "along c", "isotope": "197Au", "quadrupole_coupling_size_MHz": 106, "highest_NQR_line_MHz": 57.1}, "Al1": {"Vzz_1e21_V_per_m2": -2.08, "asymmetry": 0.64, "isotope": "27Al", "quadrupole_coupling_size_MHz": 7.37, "highest_NQR_line_MHz": 2.07}, "Al2": {"Vzz_1e21_V_per_m2": 1.31, "asymmetry": 0.69, "isotope": "27Al", "quadrupole_coupling_size_MHz": 4.64, "highest_NQR_line_MHz": 1.29}, "Al3": {"Vzz_1e21_V_per_m2": -0.63, "asymmetry": 0.8, "isotope": "27Al", "quadrupole_coupling_size_MHz": 2.22, "highest_NQR_line_MHz": 0.607}}}, "ground_state": {"method": "r²SCAN", "program": "dft", "energy_above_hull_meV_per_atom": 66, "magnetic_order": "none"}, "notes_on_the_results": {"notes": ["By Löwdin's projections in the DFT code, Au's d orbitals hold 9.55 electrons, and dxy + dx²−y² − (dxz + dyz)/2 − dz² is +0.04, with z along the axis of Vzz. These counts move charge from anions to cations, so they compare only between sites with like neighbours, and to about 0.03 electron. A positive imbalance makes Vzz more positive, but uneven p orbitals, which aren't counted, often outweigh it.", "The gradient at Au is less sure than the known error says. Those of linear gold(I) were 11 to 38% too small, and those of square-planar gold(III) up to 1.9 mm/s off, most of all where the measured one is near zero.", "At Ca1, Ca2, Al1, Al2 and Al3, a coarser mesh of k-points may change the gradient by up to a quarter, or by 0.04 × 10²¹ V/m² where it is small."]}, "run_times": {"this_property": ["r²SCAN single point with electric field gradients (14 atoms, 675 k-points): 61 s on 4 vCPUs (Intel Xeon).", "r²SCAN single point with electric field gradients on a coarser k-mesh as a check (14 atoms, 324 k-points): 32 s on 4 vCPUs (Intel Xeon).", "r²SCAN single point (14 atoms, 324 k-points): 9 s on 16 vCPUs (AMD EPYC).", "Together these used 8.6 vCPU-minutes."]}}